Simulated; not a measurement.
{"formula": "RbPSeS2", "space_group": "Immm", "property": "spin–orbit splittings at the band edges", "method": {"name": "r²SCAN with spin–orbit coupling", "program": "dft", "known_error": "In our tests on 11 semiconductors with no atom heavier than tellurium, r²SCAN's split-off energies were typically 5% under the measured ones (in Carrier and Wei, arXiv:cond-mat/0403409), while its gaps are usually too narrow, and its spin splittings have had only one test against measurement (Sakano et al., arXiv:1205.3005)."}, "notes": ["The bands, and so the gap, were made self-consistent with spin–orbit coupling, with no atom moved.", "The crystal has an inversion, which with time reversal keeps every level twofold, so no band's spins are split.", "Coordinates of k are in the reciprocal axes of the conventional cell.", "The remaining notes are on the crystal's structure and ground state.", "The gap in r²SCAN+rVV10 is typically 20 to 30% too narrow, by our tests."], "structure": {"cell": {"a": 7.034, "b": 8.296, "c": 9.46}, "sites": [["Rb", "4g", 0, 0.2628, 0], ["P", "4i", 0, 0, 0.3344], ["Se", "4h", 0, 0.2039, 0.5], ["S", "8m", 0.2417, 0, 0.2273]], "relaxed_in": "r²SCAN+rVV10", "starting_structure": "a calculated one, made by putting other elements into a structure from the Materials Project or the Crystallography Open Database and relaxing it with the learned potential PET-OMat"}, "values": {"r²SCAN_gap_without_the_coupling_eV": 1.63, "r²SCAN_gap_with_the_coupling_eV": 1.63, "valence_top_at": "Γ", "conduction_bottom_at": "zone-boundary point k = (0, 0.5, 0.5)", "valence_spin_splitting_meV": 0, "valence_spin_splitting_coefficient_α_eV_Å": 0, "conduction_spin_splitting_meV": 0, "conduction_spin_splitting_coefficient_α_eV_Å": 0}, "ground_state": {"method": "r²SCAN+rVV10", "program": "dft", "energy_above_hull_meV_per_atom": 7, "magnetic_order": "none"}, "notes_on_the_results": {"notes": ["Without the coupling, neither edge is a threefold level that lies clear of the other bands, so no split-off energy is given."]}, "run_times": {"this_property": ["r²SCAN single point, 2 runs (10 atoms): 5 s (45 k-points) and 13 s (144 k-points) on 4 vCPUs (Intel Xeon).", "r²SCAN single point with band energies, 2 runs (10 atoms, 45 k-points): 18 s (bands at 9 k-points) and 20 s (bands at 51 k-points) on 4 vCPUs (Intel Xeon).", "r²SCAN+SOC single point with band energies (10 atoms, 45 k-points, with a search for the band edges over many further k-points): 22 s on 16 vCPUs (Intel Xeon).", "Together these used 9.6 vCPU-minutes."]}}